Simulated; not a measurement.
{"formula": "MnFe7", "space_group": "Im-3m", "property": "magnetocrystalline anisotropy and orbital moments", "method": {"name": "r²SCAN with spin–orbit coupling, by second variation with a local stand-in for r²SCAN's exchange–correlation kernel in the spins' response", "program": "dft", "known_error": "We haven't tested its orbital moments against measurements."}, "notes": ["These values belong to the calculated collinear order, which may well not be the real one, and another order would have others.", "Orbital moments are means over a site's atoms, within atomic spheres, in second variation, and positive where parallel to the atom's spin.", "The finest k-mesh has 512 points, with 64 empty bands and a smearing of 0.1 eV.", "An element's sites are numbered as they come in the structure.", "The remaining notes are on the crystal's structure and ground state.", "r²SCAN puts the magnetic metals Cr, Fe and Co too low in energy beside many of their compounds, so one that has been made can seem unstable, most of all where that element is among its competing phases.", "r²SCAN can give a metal moments that are too large, or that the real one lacks, and can choose the wrong order."], "structure": {"cell": {"a": 5.788}, "sites": [["Mn", "2a", 0, 0, 0], ["Fe", "6b", 0, 0.5, 0.5], ["Fe", "8c", 0.25, 0.25, 0.25]], "relaxed_in": "r²SCAN", "starting_structure": "a calculated one from the Open Quantum Materials Database"}, "values": {"anisotropy_constant_MJ_per_m3": null, "spin_magnetisation_T": 2.66, "orbital_moments_μB": {"spins along a": {"Mn": -0.008, "Fe1": 0.037, "Fe2": 0.037}}}, "ground_state": {"method": "r²SCAN", "program": "dft", "energy_above_hull_meV_per_atom": 64, "magnetic_order": "ferromagnetic"}, "notes_on_the_results": {"notes": ["Spin–orbit coupling is added to the collinear state by second variation. In r²SCAN the spin moments within atomic spheres are Mn 3.37, Fe1 2.80, Fe2 2.87 μB.", "The crystal and its order are cubic, so to second order in the coupling no direction is favoured. The fourth-order constant that is left isn't calculated. In a metal it is usually some hundredths of a MJ/m³, but can be much more where an atom has a large orbital moment."]}, "run_times": {"this_property": ["r²SCAN single point with force-theorem magnetic anisotropy (8 atoms, 8×8×8 k-mesh, spin-polarised): 35 s on 4 vCPUs (AMD EPYC)."]}}